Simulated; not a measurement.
{"formula": "Cu2NiAl", "space_group": "P4/mmm", "property": "optical response and colour of a metal", "method": {"name": "r²SCAN", "program": "dft", "known_error": "In our tests on 21 metals, its reflectance near 633 nm missed the measured one by 4 percentage points in the median, but by 19 to 28 in copper, TiN and AuAl₂, and in an earlier test by 38 in VN."}, "notes": ["The spectrum is that of independent particles, without local fields or spin–orbit coupling. The free electrons' damping isn't calculated, but taken as 0.1 eV. The transitions between bands are smeared by 0.1 eV, and their lifetimes, which would smooth peaks and dips, are left out.", "A reflectance is a flat surface's at normal incidence, and the colour is that of its mirror reflection in daylight. They and ε are means over polarisations. The film is free-standing and has that mean ε, and the sunlight is AM1.5G. The sphere is far smaller than the wavelength, and a value for a range is a mean over photon energy. The dip is the lowest clear local minimum from 390 to 750 nm, and its place is only rough.", "r²SCAN puts the filled d bands of Cu too high, so any transitions from them begin too low, in a true metal by some tenths of an eV.", "The lowest plasmon is taken as the first energy at which ε₁ rises through zero with an ε₂ under 2, or under 5 if that zero is sharp. The strongest peak of energy loss can lie far higher. Over 8 eV ε₁ often grazes zero, so the plasmon can be many eV wide, and another zero could have counted. Its energy hasn't been tested against measurement."], "structure": {"cell": {"a": 3.531, "c": 3.728}, "sites": [["Cu", "2e", 0, 0.5, 0.5], ["Ni", "1a", 0, 0, 0], ["Al", "1c", 0.5, 0.5, 0]], "relaxed_in": "r²SCAN", "starting_structure": "a calculated one from the Alexandria database"}, "values": {"unscreened_plasma_energy_of_free_electrons_eV": 6.57, "least_unscreened_plasma_energy_over_polarisations_eV": 5.52, "polarisation_of_plasmon_and_onset": "across c", "lowest_plasmon_eV": 18.02, "interband_onset_eV": null, "reflectance_percent": {"450 nm": 50, "550 nm": 51, "633 nm": 54, "650 nm": 56}, "permittivity_at_633_nm": {"ε1": -4.2, "ε2": 11}, "dip_in_reflectance": {"wavelength_nm": 580, "reflectance_percent": 50}, "interband_ε2": {"0.5 eV": 66, "0.75 eV": 36, "1 eV": 19, "1.25 eV": 15, "1.5 eV": 13, "2 eV": 10, "3 eV": 12, "5 eV": 7.5}, "plasmonic_quality_−ε1/ε2_at_633_nm": 0.39, "colour_CIELAB": {"L*": 77, "a*": -2, "b*": 1, "C*": 2}, "sunlight_absorbed_by_an_opaque_piece_percent": 34, "daylight_through_a_10_nm_film_percent": 32, "width_of_hyperbolic_range_eV": 0.0, "absorption_of_a_small_sphere_in_water_um2_per_um3": {"400 to 700 nm": 20, "700 to 1350 nm": 5.6}, "mean_interband_ε2_from_800_to_2500_nm": 27}, "ground_state": {"method": "r²SCAN", "program": "dft", "energy_above_hull_meV_per_atom": 52, "magnetic_order": "none"}, "notes_on_the_results": {"notes": ["The free electrons' plasma energy is 6.57 eV (7.0 across c and 5.5 along c). The plasmon is given for light polarised across c, where the crystal conducts best. That polarisation's ε₁ first rises through zero at 4.54 eV, but with an ε₂ of 7.0 that is too damped to count as a plasmon. The lowest zero that is sharp, or has little loss, is the plasmon at 18.02 eV.", "Up to 8 eV, the mean ε₂ of the transitions between bands has local peaks of 16 at 2.4 eV and 10 at 5.3 eV. For light polarised across c, the ε₂ of the transitions between bands is already over 1 at 0.3 eV, the lowest energy that is looked at, so no onset is given. A clear window, in which it stays under 1 just above the plasmon, is looked for only where the plasmon lies under 5 eV.", "At 633 nm, by axis, ε is −7.8 + 11i across c and 2.9 + 9.7i along c. Depending on the polarisation, it reflects 62% across c and 37% along c, a contrast of 25 points.", "Between 0.5 and 5 eV, a small sphere of it in water absorbs with its most prominent peak at 4.28 eV, where its cross-section for each volume is 59 μm² per μm³ and ε is −1.2 + 6.9i for the polarisation that absorbs most. The sphere's plasmon needs ε₁ near −3.5 and a small ε₂.", "From 1.85 eV to 2.44 eV, ε₁ is negative for one polarisation and positive for another, and that is the widest of several such stretches. But to count as hyperbolic it has to be larger in size than ε₂ in both, and no such range is 0.05 eV wide. Within that stretch it comes nearest at 2.05 eV, where ε is −5.9 + 11i across c and 5.6 + 11i along c."]}, "run_times": {"this_property": ["r²SCAN single point with independent-particle optics (4 atoms, 1,152 k-points, 288-point k-mesh for the optics, 52 bands, k·p interpolation between the k-points): 30 s on 4 vCPUs (AMD EPYC)."]}}